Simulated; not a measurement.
{"formula": "C17H13BrClNO", "space_group": "P-1", "property": "spin–orbit splittings at the band edges", "method": {"name": "r²SCAN with spin–orbit coupling", "program": "dft", "known_error": "In our tests on 11 semiconductors with no atom heavier than tellurium, r²SCAN's split-off energies were typically 5% under the measured ones (in Carrier and Wei, arXiv:cond-mat/0403409), while its gaps are usually too narrow, and its spin splittings have had only one test against measurement (Sakano et al., arXiv:1205.3005)."}, "notes": ["The bands, and so the gap, were made self-consistent with spin–orbit coupling, with no atom moved.", "The crystal has an inversion, which with time reversal keeps every level twofold, so no band's spins are split.", "Coordinates of k are in the reciprocal axes of the conventional cell.", "The remaining notes are on the crystal's structure and ground state.", "In a crystal of molecules, the gap in r²SCAN+rVV10 was typically 35 to 45% narrower than by G₀W₀ in our tests."], "values": {"r²SCAN_gap_without_the_coupling_eV": 2.84, "r²SCAN_gap_with_the_coupling_eV": 2.84, "valence_top_at": "near k = (−0.5, 0.5, 0.42)", "conduction_bottom_at": "near k = (0.02, 0.27, −0.46)", "valence_spin_splitting_meV": 0, "valence_spin_splitting_coefficient_α_eV_Å": 0, "conduction_spin_splitting_meV": 0, "conduction_spin_splitting_coefficient_α_eV_Å": 0}, "structure": {"cell": {"a": 4.718, "b": 10.707, "c": 14.693, "alpha": 110.24, "beta": 97.51, "gamma": 94.37}, "sites": [["C", "2i", 0.0235, 0.1819, 0.0103], ["C", "2i", 0.0385, 0.4492, 0.1289], ["C", "2i", 0.0697, 0.2259, 0.4517], ["C", "2i", 0.0705, 0.3924, 0.3763], ["C", "2i", 0.1223, 0.6497, 0.8508], ["C", "2i", 0.1261, 0.7838, 0.9111], ["C", "2i", 0.1776, 0.6746, 0.6905], ["C", "2i", 0.1808, 0.2831, 0.9916], ["C", "2i", 0.1849, 0.8454, 0.6135], ["C", "2i", 0.1912, 0.4163, 0.0508], ["C", "2i", 0.1957, 0.3418, 0.4467], ["C", "2i", 0.2937, 0.6166, 0.7667], ["C", "2i", 0.3103, 0.7959, 0.6865], ["C", "2i", 0.3145, 0.9651, 0.6079], ["C", "2i", 0.3111, 0.0127, 0.2562], ["C", "2i", 0.4356, 0.1286, 0.2493], ["C", "2i", 0.4405, 0.9667, 0.328], ["H", "2i", 0.0149, 0.0782, 0.9628], ["H", "2i", 0.0486, 0.5543, 0.1738], ["H", "2i", 0.0447, 0.5461, 0.3422], ["H", "2i", 0.1656, 0.1872, 0.506], ["H", "2i", 0.1131, 0.958, 0.2083], ["H", "2i", 0.2498, 0.8626, 0.8966], ["H", "2i", 0.218, 1.0011, 0.5522], ["H", "2i", 0.3125, 0.495, 0.036], ["H", "2i", 0.3435, 0.427, 0.7682], ["H", "2i", 0.33, 0.163, 0.1941], ["H", "2i", 0.3929, 0.3962, 0.4956], ["H", "2i", 0.4272, 0.4534, 0.6714], ["H", "2i", 0.5169, 0.662, 0.7982], ["O", "2i", 0.2013, 0.5094, 0.3761], ["N", "2i", 0.2815, 0.4701, 0.7184], ["Br", "2i", 0.2653, 0.8053, 0.3361], ["Cl", "2i", 0.3613, 0.2415, 0.8914]], "relaxed_in": "r²SCAN+rVV10", "starting_structure": "a measured one from the Crystallography Open Database"}, "ground_state": {"method": "r²SCAN+rVV10", "program": "dft", "energy_above_hull_meV_per_atom": 227, "magnetic_order": "none"}, "notes_on_the_results": {"notes": ["Without the coupling, neither edge is a threefold level that lies clear of the other bands, so no split-off energy is given."]}, "run_times": {"this_property": ["r²SCAN single point, 2 runs (68 atoms): 13 s (16 k-points) and 43 s (72 k-points) on 16 vCPUs (Intel Xeon).", "r²SCAN single point with band energies, 2 runs (68 atoms, 16 k-points): 10 s (bands at 37 k-points) and 65 s (bands at 79 k-points) on 16 vCPUs.", "r²SCAN+SOC single point with band energies (68 atoms, 16 k-points, with a search for the band edges over many further k-points): 38 s on 16 vCPUs (Intel Xeon).", "Together these used 45 vCPU-minutes."]}}